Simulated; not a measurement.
{"formula": "Ca2Pt4InAl3", "space_group": "P-4m2", "property": "relaxed structure and formation energy", "method": {"name": "r²SCAN", "program": "our DFT code", "known_error": "On alloys and other crystals with few anions or none in our tests, it missed measured formation enthalpies by 0.05 eV per atom and volumes by 1.5% on average. Its competing phases and elements may have used any of our builds. Put on one zero, their energies agreed within 0.13 meV per atom in nine of ten, but about one magnetic run in fifty ended in another state."}, "notes": ["A learned potential took the relaxation's first steps, and DFT finished it. No distortion of lower symmetry was looked for, except any that an order of spins or orbitals brings, so the crystal may be unstable against one.", "The values with spin–orbit coupling rest on a further run, with no atom moved. All the others leave it out. In our tests on six compounds, our DFT code and VASP differed by 0.01 eV per atom on average in the coupling's effect on the formation energy.", "The hull is built from a list of measured and predicted phases of these elements, in the same method. Most of those were relaxed by a learned potential and then loosely by DFT, which in a few left the potential's cell as it was.", "In our tests the cohesive energies of 22 transition metals missed by 0.4 eV per atom on average, and a compound carries its elements' errors in proportion.", "The states at the Fermi level are averaged over about 0.1 eV.", "A label such as Pt1 counts that element's sites, in the structure's order.", "The formation energy is relative to fcc Ca, fcc Pt, tetragonal In and fcc Al.", "Our list of phases has no other structure of this formula, so none was compared."], "caution": "Some of these results are doubtful; see the notes after them.", "structure": {"cell": {"a": 4.365, "c": 10.27}, "sites": [["Ca", "2g", 0, 0.5, 0.2382], ["Pt", "1a", 0, 0, 0], ["Pt", "1b", 0.5, 0.5, 0], ["Pt", "2g", 0, 0.5, 0.6449], ["In", "1c", 0.5, 0.5, 0.5], ["Al", "1d", 0, 0, 0.5], ["Al", "2g", 0, 0.5, 0.882]], "relaxed_in": "r²SCAN", "before_relaxation": {"source": "a calculated one from the Alexandria database", "space_group": "P-4m2", "cell": {"a": 4.398, "c": 10.317}, "sites": [["Ca", "2g", 0, 0.5, 0.238], ["Pt", "1a", 0, 0, 0], ["Pt", "1b", 0.5, 0.5, 0], ["Pt", "2g", 0, 0.5, 0.645], ["In", "1c", 0.5, 0.5, 0.5], ["Al", "1d", 0, 0, 0.5], ["Al", "2g", 0, 0.5, 0.8819]]}}, "values": {"formation_energy_eV_per_atom": -1.008, "energy_above_hull_meV_per_atom": 51, "cohesive_energy_eV_per_atom": 5.01, "band_gap_eV": 0.0, "states_at_fermi_level_per_eV_per_atom": 0.42, "unenhanced_sommerfeld_coefficient_mJ_per_K2_per_mol_of_atoms": 1.0, "density_g_per_cm3": 8.96, "volume_Å3_per_atom": 19.57, "magnetic_order": "none", "formation_energy_with_spin_orbit_eV_per_atom": -0.982, "band_gap_with_spin_orbit_eV": 0.0, "states_at_fermi_level_with_spin_orbit_per_eV_per_atom": 0.41, "dimensions_of_bonding": 3, "is_polar": false, "nearest_neighbours_Å": {"Pt–Al": 2.44, "Pt–In": 2.64, "Ca–Pt": 3.28}, "neighbours": {"Ca": "8 Pt (4 at 3.28 and 4 at 3.31 Å), 6 Al (4 at 3.32 and 2 at 3.46 Å) and 2 In at 3.46 Å", "Pt1 and Pt2": "4 Al at 2.50 Å, 4 Pt at 3.09 Å and 4 Ca at 3.28 Å [distorted cuboctahedron]", "Pt3": "3 Al (1 at 2.44 and 2 at 2.64 Å), 2 In at 2.64 Å and 4 Ca at 3.31 Å", "In": "4 Pt at 2.64 Å, 4 Al at 3.09 Å and 4 Ca at 3.46 Å [distorted cuboctahedron]", "Al1": "4 Pt at 2.64 Å, 4 In at 3.09 Å and 4 Ca at 3.46 Å [distorted cuboctahedron]", "Al2": "5 Pt (1 at 2.44 and 4 at 2.50 Å) and 4 Ca at 3.32 Å"}, "shortest_distances_of_other_pairs_Å": {"Al–Al": 3.92}, "lowest_mixture_of_other_formulas": [{"formula": "CaPt2Al2", "space_group": "I4/mmm", "share_of_atoms": 0.5, "formation_energy_eV_per_atom": -1.108, "structure_is_from": "OQMD"}, {"formula": "CaPtIn", "space_group": "Pnma", "share_of_atoms": 0.3, "formation_energy_eV_per_atom": -0.944, "structure_is_from": "the Materials Project"}, {"formula": "PtAl", "space_group": "P2_13", "share_of_atoms": 0.2, "formation_energy_eV_per_atom": -1.11, "structure_is_from": "the Materials Project"}], "energy_above_that_mixture_meV_per_atom": 51}, "notes_on_the_results": {"notes": ["In a separate calculation of its elastic constants at 0 K, a strain lowered the structure's energy, so it came out mechanically unstable. These values are for it undistorted.", "No lower state came from starting with parallel or opposed spins. The first, coarse run had moments, which died in the relaxation."]}, "run_times": {"relaxation_and_ground_state": ["The learned potential PET-MAD, first guess at the structure, which DFT may not use (10 atoms): 13 s on 4 vCPUs (AMD EPYC).", "Our DFT code, r²SCAN single point, 9 runs (10 atoms): from 10 s (196 k-points, light settings) to 21 s (192 k-points, spin-polarised, light settings) on 4 vCPUs (AMD EPYC), summing to 2.4 min.", "Our DFT code, r²SCAN single point, 3 runs (20 atoms, spin-polarised, light settings): from 17 s (98 k-points) to 26 s (96 k-points) on 16 vCPUs (AMD EPYC), summing to 68 s.", "Our DFT code, r²SCAN relaxation, 3 runs (10 atoms): from 18 s to 21 s (both of those: 196 k-points, spin-polarised, 5 steps) on 16 vCPUs (AMD EPYC), summing to 59 s.", "Our DFT code, r²SCAN single point with band energies (10 atoms, 256 k-points, bands at 115 k-points): 14 s on 16 vCPUs (AMD EPYC).", "Our DFT code, r²SCAN single point with density of states (10 atoms, 147 k-points, 1,176-point k-mesh for the density of states): 10 s on 16 vCPUs (AMD EPYC).", "Our DFT code, r²SCAN+SOC single point with density of states (10 atoms, 147 k-points, 1,176-point k-mesh for the density of states): 33 s on 16 vCPUs (AMD EPYC).", "Together these used 60 vCPU-minutes."]}}